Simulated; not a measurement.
{"formula": "SrCa7Mn6Cr2O23", "space_group": "P1", "property": "magnetic ground state among collinear orders", "method": {"name": "r²SCAN+U (U = 1.7 eV on Mn and 1 eV on Cr)", "program": "dft", "known_error": "On oxides and halides with a U in our tests, it told rightly whether a magnet has a net moment or is an antiferromagnet in 158 of 184, missed measured ordered moments by 0.3 μB on average, and gave an order to 10 of 11 that really have none. Its competing phases and elements may have used any of our builds. Put on one zero, their energies agreed within 0.13 meV per atom in nine of ten, but about one magnetic run in fifty ended in another state."}, "notes": ["The moments are spins alone, and a site's is that within a sphere whose radius is about 0.4 of its atom's shortest bond.", "A label such as Mn1 counts that element's sites, in the structure's order.", "In our tests on oxides, the gap in r²SCAN with a U missed measured ones by 0.5 eV on average, and was about as often too wide as too narrow."], "caution": "Some of these results are doubtful; see the notes after them.", "structure": {"cell": {"a": 7.474, "b": 7.551, "c": 7.553, "alpha": 89.95, "beta": 89.77, "gamma": 89.73}, "sites": [["Sr", "1a", -0.0042, 0.0003, 0.0024], ["Ca", "1a", 0.0182, 0.5171, 0.9897], ["Ca", "1a", 0.4489, 0.4862, 0.4954], ["Ca", "1a", 0.4743, 0.9628, 0.4963], ["Ca", "1a", 0.4858, 0.9941, 0.9985], ["Ca", "1a", 0.507, 0.505, 0.9965], ["Ca", "1a", 0.9859, 0.4777, 0.5027], ["Ca", "1a", 0.9873, 0.9737, 0.5042], ["Mn", "1a", 0.2416, 0.737, 0.2476], ["Mn", "1a", 0.243, 0.2383, 0.7514], ["Mn", "1a", 0.2431, 0.7395, 0.7471], ["Mn", "1a", 0.7375, 0.2437, 0.7411], ["Mn", "1a", 0.7408, 0.7369, 0.745], ["Mn", "1a", 0.7426, 0.733, 0.2423], ["Cr", "1a", 0.2389, 0.2388, 0.2505], ["Cr", "1a", 0.7302, 0.2489, 0.2718], ["O", "1a", 0.1958, 0.2647, -0.0057], ["O", "1a", 0.2068, 0.4948, 0.2811], ["O", "1a", 0.2107, 0.4899, 0.7162], ["O", "1a", 0.2186, 0.7716, 0.4988], ["O", "1a", 0.273, 0.7086, 0.9957], ["O", "1a", 0.2753, 0.9867, 0.7754], ["O", "1a", 0.2737, 0.9818, 0.2234], ["O", "1a", 0.2894, 0.2139, 0.508], ["O", "1a", 0.4929, 0.2776, 0.2075], ["O", "1a", 0.4929, 0.7048, 0.7092], ["O", "1a", 0.494, 0.2668, 0.8038], ["O", "1a", 0.4932, 0.7044, 0.2787], ["O", "1a", 0.7031, 0.7642, 0.9888], ["O", "1a", 0.6991, 0.305, 0.4874], ["O", "1a", 0.7094, 0.9925, 0.7182], ["O", "1a", 0.7106, 0.0203, 0.228], ["O", "1a", 0.7788, 0.4905, 0.7803], ["O", "1a", 0.777, 0.45, 0.163], ["O", "1a", 0.7804, 0.7207, 0.4935], ["O", "1a", 0.9905, 0.2085, 0.7134], ["O", "1a", 0.9936, 0.7689, 0.7747], ["O", "1a", 0.9929, 0.7614, 0.2167], ["O", "1a", 0.9807, 0.2081, 0.2991]], "relaxed_in": "r²SCAN+U (U = 1.7 eV on Mn and 1 eV on Cr)", "starting_structure": "a calculated one from the Alexandria database"}, "values": {"magnetic_order": "ferrimagnetic", "kind_of_order_is_decided_in_this_method": false, "net_moment_μB_per_formula_unit": 6.0, "magnetisation_T": 0.16, "site_moments_μB": {"Mn1": -2.46, "Mn2": -2.5, "Mn3": 2.54, "Mn4": 3.16, "Mn5": -2.5, "Mn6": 3.21, "Cr1": 2.27, "Cr2": 1.12, "O9": -0.04}, "list_of_orders": [{"order": "spins opposed in none of the Cr2–Mn4 pairs at 3.54 Å, all of the Mn2–Mn4 pairs at 3.70 Å, all of the Mn3–Mn5 pairs at 3.73 Å, none of the Mn4–Mn5 pairs at 3.73 Å and none of the Mn5–Mn6 pairs at 3.77 Å", "energy_meV_per_magnetic_atom": -12.9}, {"order": "the ground state's order (spins opposed in none of the Cr2–Mn4 pairs at 3.54 Å, all of the Mn2–Mn4 pairs at 3.70 Å, all of the Mn3–Mn5 pairs at 3.73 Å, all of the Mn4–Mn5 pairs at 3.73 Å and all of the Mn5–Mn6 pairs at 3.77 Å)", "energy_meV_per_magnetic_atom": -12.5}, {"order": "spins opposed in none of the Cr2–Mn4 pairs at 3.54 Å, all of the Mn2–Mn4 pairs at 3.70 Å, none of the Mn3–Mn5 pairs at 3.73 Å, none of the Mn4–Mn5 pairs at 3.73 Å and none of the Mn5–Mn6 pairs at 3.77 Å", "energy_meV_per_magnetic_atom": -12.2}, {"order": "parallel spins", "energy_meV_per_magnetic_atom": 0}, {"order": "spins opposed in all of the Cr2–Mn4 pairs at 3.54 Å, all of the Mn2–Mn4 pairs at 3.70 Å, all of the Mn3–Mn5 pairs at 3.73 Å, all of the Mn4–Mn5 pairs at 3.73 Å and all of the Mn5–Mn6 pairs at 3.77 Å", "energy_meV_per_magnetic_atom": 3.9}, {"order": "Cr opposed to Mn (spins opposed in all of the Cr2–Mn4 pairs at 3.54 Å, none of the Mn2–Mn4 pairs at 3.70 Å, none of the Mn3–Mn5 pairs at 3.73 Å, none of the Mn4–Mn5 pairs at 3.73 Å and none of the Mn5–Mn6 pairs at 3.77 Å)", "energy_meV_per_magnetic_atom": 5.6}]}, "ground_state": {"method": "r²SCAN+U", "program": "dft", "energy_above_hull_meV_per_atom": 55}, "notes_on_the_results": {"notes": ["By their coarse meshes of k-points, the list's energies can be several meV off.", "The magnetic order is undecided, since the lowest states are too close to rank with confidence. One of them has a net moment of 12.0 μB per formula unit, and the values are for another. Spins are parallel out to 3.68 Å, and opposed in all of the Mn2–Mn4 pairs at 3.70 Å and in all of the Mn3–Mn5 pairs at 3.72 Å. The pairs that O bridges at over 140° are Cr–O–Mn at 3.55 to 3.90 Å (148 to 162°), 2/3 opposed; Cr–O–Cr at 3.68 Å (151°) and 3.81 Å (157°), all parallel; and Mn–O–Mn at 3.70 to 3.83 Å (151 to 163°), all opposed.", "This is the lowest state found from 57 collinear starts. The list's distances and energies, per Mn or Cr atom, are from rougher runs with fewer k-points, on the structure relaxed from parallel spins. With the two compared states relaxed and with the full k-points, this state lies 18.4 meV per Mn or Cr atom below parallel spins. The order that is lowest in the list has no final run to set against this one, so the pattern of the opposed spins is in doubt. The list leaves out further states, from −10.7 up. In the list, the states at −12.9, −12.2, 0 and +5.6 are metals.", "The electrons with a U may settle in several states, and this is the lowest that a search found in this cell."]}}